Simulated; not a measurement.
{"formula": "Y2ZnSi2", "space_group": "P4/mbm", "property": "relaxed structure and formation energy", "method": {"name": "r²SCAN", "program": "dft", "known_error": "On alloys and other crystals with few anions or none in our tests, it missed measured formation enthalpies by 0.05 eV per atom and volumes by 1.5% on average. Its competing phases and elements may have used any of our builds. Put on one zero, their energies agreed within 0.13 meV per atom in nine of ten, but about one magnetic run in fifty ended in another state."}, "notes": ["A learned potential took the relaxation's first steps, and DFT finished it. No distortion of lower symmetry was looked for, except any that an order of spins or orbitals brings, so the crystal may be unstable against one.", "The hull is built from a list of measured and predicted phases of these elements, in the same method. Most of those were relaxed by a learned potential and then loosely by DFT, which in a few left the potential's cell as it was.", "In our tests the cohesive energies of 22 transition metals missed by 0.4 eV per atom on average, and a compound carries its elements' errors in proportion.", "The states at the Fermi level are averaged over about 0.1 eV.", "The formation energy is relative to hcp Y (ferromagnetic in r²SCAN, unlike the real metal; the moments lower that metal by about 40 meV per Y atom), hcp Zn and diamond Si.", "Our list of phases has no other structure of this formula, so none was compared."], "values": {"formation_energy_eV_per_atom": -0.727, "energy_above_hull_meV_per_atom": 69, "cohesive_energy_eV_per_atom": 4.54, "band_gap_eV": 0.0, "states_at_fermi_level_per_eV_per_atom": 0.27, "unenhanced_sommerfeld_coefficient_mJ_per_K2_per_mol_of_atoms": 0.63, "density_g_per_cm3": 4.9, "volume_Å3_per_atom": 20.31, "magnetic_order": "none", "dimensions_of_bonding": 3, "is_polar": false, "nearest_neighbours_Å": {"Si–Si": 2.36, "Zn–Si": 2.74, "Y–Si": 2.9}, "neighbours": {"Y": "6 Si (2 at 2.90 and 4 at 2.99 Å), 4 Zn at 3.32 Å and 5 Y (1 at 3.46 and 4 at 3.59 Å)", "Zn": "4 Si at 2.74 Å and 8 Y at 3.32 Å", "Si": "1 Si at 2.36 Å, 2 Zn at 2.74 Å and 6 Y (2 at 2.90 and 4 at 2.99 Å)"}, "lowest_mixture_of_other_formulas": [{"formula": "YZnSi", "space_group": "P6_3/mmc", "share_of_atoms": 0.6, "formation_energy_eV_per_atom": -0.727, "structure_is_by_analogy": true}, {"formula": "YSi", "space_group": "Cmcm", "share_of_atoms": 0.4, "formation_energy_eV_per_atom": -0.9, "structure_is_from": "the Materials Project"}], "energy_above_that_mixture_meV_per_atom": 69}, "structure": {"cell": {"a": 6.891, "c": 4.277}, "sites": [["Y", "4g", 0.1775, 0.6775, 0], ["Zn", "2b", 0, 0, 0.5], ["Si", "4h", 0.3789, 0.8789, 0.5]], "relaxed_in": "r²SCAN", "before_relaxation": {"source": "a calculated one from the Alexandria database", "space_group": "P4/mbm", "cell": {"a": 6.94, "c": 4.251}, "sites": [["Y", "4g", 0.1781, 0.6781, 0], ["Zn", "2b", 0, 0, 0.5], ["Si", "4h", 0.3788, 0.8788, 0.5]]}}, "notes_on_the_results": {"notes": ["The relaxed crystal is itself among the listed phases, one built by analogy with a form of Y₂MgSi₂.", "No lower state came from starting with parallel spins.", "Its electrons could fill whole bands, but these overlap the next by at least 1.60 eV."]}, "run_times": {"relaxation_and_ground_state": ["The learned potential PET-MAD, first guess at the structure, which DFT may not use (10 atoms): 15 s on 4 vCPUs (AMD EPYC).", "r²SCAN single point, 5 runs (10 atoms): from 8 s (48 k-points, spin-polarised) to 16 s (160 k-points, spin-polarised, light settings) on 4 vCPUs, summing to 56 s.", "r²SCAN relaxation (10 atoms, 180 k-points, 5 steps): 11 s on 4 vCPUs (AMD EPYC).", "r²SCAN relaxation (10 atoms, 400 k-points, 4 steps): 9 s on 16 vCPUs (AMD EPYC).", "r²SCAN single point with band energies (10 atoms, 216 k-points, bands at 128 k-points): 9 s on 16 vCPUs (AMD EPYC).", "Together these used 10 vCPU-minutes."]}}